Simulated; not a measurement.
{"formula": "SmNiGe2", "space_group": "Cmcm", "property": "optical response and colour of a metal", "method": {"name": "r²SCAN", "program": "our DFT code", "known_error": "In our tests on 21 metals, its reflectance near 633 nm missed the measured one by 4 percentage points in the median, but by 19 to 28 in copper, TiN and AuAl₂, and in an earlier test by 38 in VN."}, "notes": ["The spectrum is that of independent particles, without local fields or spin–orbit coupling. The free electrons' damping isn't calculated, but taken as 0.1 eV. The transitions between bands are smeared by 0.1 eV, and their lifetimes, which would smooth peaks and dips, are left out.", "A reflectance is a flat surface's at normal incidence, and the colour is that of its mirror reflection in daylight. They and ε are means over polarisations. The film is free-standing and has that mean ε, and the sunlight is AM1.5G. The sphere is far smaller than the wavelength, and a value for a range is a mean over photon energy.", "The 4f electrons of Sm are held in the core, so every transition from or to them is missing.", "The lowest plasmon is taken as the first energy at which ε₁ rises through zero with an ε₂ under 2, or under 5 if that zero is sharp. The strongest peak of energy loss can lie far higher. Over 8 eV ε₁ often grazes zero, so the plasmon can be many eV wide, and another zero could have counted. Its energy hasn't been tested against measurement.", "The remaining notes are on the crystal's structure and ground state.", "Sm is calculated as trivalent, with its 4f electrons held in the core, so their moment and levels are left out. Its PAW file is pslibrary's, regenerated with an added f projector that was set by agreement with VASP."], "caution": "The crystal's structure or ground state is in some doubt; see the notes after the results.", "structure": {"cell": {"a": 4.175, "b": 16.635, "c": 4.168}, "sites": [["Sm", "4c", 0, 0.1084, 0.25], ["Ni", "4c", 0, 0.319, 0.25], ["Ge", "4c", 0, 0.4576, 0.25], ["Ge", "4c", 0, 0.7494, 0.25]], "relaxed_in": "r²SCAN", "starting_structure": "a calculated one from the Materials Project"}, "values": {"unscreened_plasma_energy_of_free_electrons_eV": 4.53, "least_unscreened_plasma_energy_over_polarisations_eV": 3.52, "polarisation_of_plasmon_and_onset": "along c", "lowest_plasmon_eV": 16.16, "interband_onset_eV": null, "reflectance_percent": {"450 nm": 48, "550 nm": 46, "633 nm": 49, "650 nm": 50}, "permittivity_at_633_nm": {"ε1": 2.0, "ε2": 17}, "interband_ε2": {"0.5 eV": 47, "0.75 eV": 28, "1 eV": 20, "1.25 eV": 20, "1.5 eV": 19, "2 eV": 16, "3 eV": 13, "5 eV": 11}, "colour_CIELAB": {"L*": 74, "a*": 2, "b*": 0, "C*": 2}, "sunlight_absorbed_by_an_opaque_piece_percent": 45, "daylight_through_a_10_nm_film_percent": 28, "width_of_hyperbolic_range_eV": 0.0, "absorption_of_a_small_sphere_in_water_um2_per_um3": {"400 to 700 nm": 15, "700 to 1350 nm": 6.7}, "mean_interband_ε2_from_800_to_2500_nm": 25}, "ground_state": {"method": "r²SCAN", "program": "our DFT code", "energy_above_hull_meV_per_atom": 0, "magnetic_order_without_4f_moments": "none"}, "notes_on_the_results": {"notes": ["The free electrons' plasma energy is 4.53 eV (4.9 along a, 3.5 along b and 5.0 along c). The plasmon is given for light polarised along c, where the crystal conducts best. That polarisation's ε₁ first rises through zero at 2.12 eV, but with an ε₂ of 15 that is too damped to count as a plasmon. The lowest zero that is sharp, or has little loss, is the plasmon at 16.16 eV.", "For light polarised along c, the ε₂ of the transitions between bands is already over 1 at 0.3 eV, the lowest energy that is looked at, so no onset is given. A clear window, in which it stays under 1 just above the plasmon, is looked for only where the plasmon lies under 5 eV.", "At 633 nm, by axis, ε is 2.0 + 14i along a, 5.3 + 21i along b and −1.3 + 16i along c. Depending on the polarisation, it reflects 45% along a, 51% along b and 51% along c, a contrast of 6 points.", "The absorption of a small sphere of it in water has no strong, clear peak between 0.5 and 5 eV, but rises to 47 μm² per μm³ by 5 eV. The sphere's plasmon needs ε₁ near −3.5 and a small ε₂.", "From 3.74 eV to 4.82 eV, ε₁ is negative for one polarisation and positive for another, and that is the widest of several such stretches. But to count as hyperbolic it has to be larger in size than ε₂ in both, and no such range is 0.05 eV wide. Within that stretch it comes nearest at 4.40 eV, where ε is 2.5 + 12i along a, −2.2 + 10i along b and 0.23 + 12i along c.", "The remaining notes are on the crystal's structure and ground state.", "Learned potentials relaxed some other structures of this formula and put them higher, and DFT didn't calculate them, so one may still be lower."]}, "run_times": {"this_property": ["Our DFT code, r²SCAN single point with independent-particle optics (8 atoms, 448 k-points, 63 empty bands): 27 min on 4 vCPUs (AMD EPYC)."]}}